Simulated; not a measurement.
{"formula": "CaMgMo2O8", "space_group": "I-4m2", "property": "orbital make-up of the electronic states", "method": {"name": "r²SCAN, with Löwdin's projections of the states", "program": "our DFT code", "known_error": "In our tests on 61 crystals, our DFT code and VASP agreed within 0.05 eV on a centre and 1 point on a share nine times in ten, but another choice of orbitals often changes a share by 10 to 60% of itself, and typically moves a centre by 0.1 eV, or by 0.3 for an early metal's d and 0.7 for a metal's p."}, "notes": ["Our DFT code projects the states on free atoms' orbitals, made orthogonal by Löwdin's method, and our own script averages over energy, so counts and shares are approximate.", "A shell's centre is the mean energy of the middle 80% of its filled states, over all its element's atoms, and its marks are the means around their 10% and 90% points. Its count includes its share of the bonds, so a formally empty shell has one too.", "What a shell has below the lowest energy that is counted, as in the 2s bands of N, O and F, is left out, so its count can be short.", "Energies are from the valence-band top, and states are counted down to −12 eV. A shell may have gaps between its marks, so its centre is a mean and needn't be a level. Weight in a distant band can pull a mark far out, and the centre too.", "The shares of the highest filled and the lowest empty state are means over any states that are degenerate with them. Those within 0.3 eV can differ, since a flatter band nearby can outweigh that state.", "The rest of the states lies in shells that aren't named, such as most elements' outer s, or in no orbital, as between the atoms. Most metals' empty p shells aren't projected on, so their neighbours' counts and shares take in part of that weight.", "The empty d shell of Ca is projected on for the shares, and not for the counts.", "The d shell of Ca is wide enough to take in part of the neighbours' states, so its weight in the filled states can be too high.", "The remaining notes are on the crystal's structure and ground state.", "In a wide-gap oxide of Ti, V, Nb, Ta, Mo or W, the gap in r²SCAN is typically 0 to 15% below the measured edge of absorption, by our tests."], "values": {"filled_shells": {"Mo 4d": {"electrons_per_atom": 3.4, "centre_eV": -3.54, "lower_mark_eV": -4.3, "upper_mark_eV": -2.6}, "O 2p": {"electrons_per_atom": 4.9, "centre_eV": -1.78, "lower_mark_eV": -3.9, "upper_mark_eV": -0.3}}, "shares_within_0.3_eV_of_the_valence_band_top_percent": {"O 2p": 98, "the rest": 2}, "shares_within_0.3_eV_of_the_conduction_band_bottom_percent": {"Mo 4d": 54, "O 2p": 32, "Ca 3d": 7, "the rest": 7}, "shares_of_the_highest_filled_state_percent": {"O 2p": 99, "the rest": 1}, "shares_of_the_lowest_empty_state_percent": {"Mo 4d": 54, "O 2p": 28, "Ca 3d": 11, "the rest": 7}}, "structure": {"cell": {"a": 7.093, "c": 6.541}, "sites": [["Ca", "2a", 0, 0, 0], ["Mg", "2c", 0, 0.5, 0.25], ["Mo", "2b", 0, 0, 0.5], ["Mo", "2d", 0, 0.5, 0.75], ["O", "8i", 0.2006, 0, 0.6622], ["O", "8i", 0.308, 0, 0.0804]], "relaxed_in": "r²SCAN", "starting_structure": "a calculated one from the Alexandria database"}, "ground_state": {"method": "r²SCAN", "program": "our DFT code", "energy_above_hull_meV_per_atom": 102, "magnetic_order": "none"}, "run_times": {"this_property": ["Our DFT code, r²SCAN single point with density of states, 2 runs (12 atoms, 5×5×5 k-mesh, 12×12×12 k-mesh for the density of states): 18 s each on 16 vCPUs (AMD EPYC).", "Of these, the runs added for the analysis of the shells (methods run: r²SCAN) used 4.8 vCPU-minutes.", "Of these, the runs added for the analysis of the band edges (methods run: r²SCAN) used 4.8 vCPU-minutes.", "A calculation may also rest on runs that weren't added for it."]}}